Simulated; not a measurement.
{"formula": "Rb2AgVS4", "space_group": "Fddd", "property": "relaxed structure and ground state", "method": {"name": "r²SCAN", "program": "VASP 6.6.1", "in_general": "The crystal is relaxed with density functional theory in VASP, a plane-wave PAW code, using r²SCAN, a meta-GGA functional, with spin. DFT starts from a learned potential's guess (PET-MAD or PET-OMat) where that lies near the starting structure, and from the starting structure too where the guess goes far. A few collinear magnetic orders are tried wherever a moment survives, and the relaxation keeps the starting symmetry unless such an order lowers it. All this is at 0 K, for perfectly ordered crystals, without zero-point energy, spin–orbit coupling, a Hubbard U or long-range dispersion forces. VASP gives the energies, forces and stresses, and our own optimiser moves the atoms and the cell, with the stress corrected for the finite cutoff."}, "values": {"volume_Å3_per_atom": 28.62, "density_g_per_cm3": 3.32, "formation_energy_eV_per_atom": -1.139, "cohesive_energy_eV_per_atom": 3.73, "band_gap_eV": 1.58, "least_direct_gap_eV": 1.7, "magnetic_order": "none"}, "structure": {"origin_choice": 2, "cell": {"a": 5.818, "b": 13.5, "c": 23.324}, "sites": [["Rb", "16g", 0.125, 0.125, 0.4447], ["Ag", "8a", 0.125, 0.125, 0.125], ["V", "8b", 0.125, 0.125, 0.625], ["S", "32h", 0.0785, 0.2789, 0.9297]], "relaxed_in": "r²SCAN", "starting_structure": "a measured one from the Crystallography Open Database", "before_relaxation": {"space_group": "Fddd", "origin_choice": 2, "cell": {"a": 5.82, "b": 13.359, "c": 23.184}, "sites": [["Rb", "16g", 0.125, 0.125, 0.4451], ["Ag", "8a", 0.125, 0.125, 0.125], ["V", "8b", 0.125, 0.125, 0.625], ["S", "32h", 0.0785, 0.2775, 0.9302]]}}, "measured": ["Measured at an unlisted temperature: a = 5.820 Å, b = 13.359 Å and c = 23.184 Å (Bensch and Dürichen, Chemische Berichte, 1996; COD 1509519). The relaxed volume is 1.6% larger. In the measured cell, the relaxed fractional coordinates put every atom within 0.03 Å of its measured place."], "notes_on_the_results": {"notes": ["Relaxed Rb₂AgVS₄: space group Fddd, 16 atoms in the primitive cell, 28.62 Å³ per atom, 3.32 g/cm³", "Neighbours: Rb has 8 S at 3.38 to 3.81 Å. Ag has 4 S at 2.51 Å and 2 V at 2.91 Å [AgS₄ tetrahedron, angles 93 to 119°]. V has 4 S at 2.17 Å and 2 Ag at 2.91 Å [VS₄ tetrahedron, angles 107 to 114°]. S has 1 V at 2.17 Å, 1 Ag at 2.51 Å (V–S–Ag 76°) and 4 Rb at 3.38 to 3.81 Å.", "Formation energy: −1.139 eV per atom, from bcc Rb (space group Im-3m), fcc Ag (space group Fm-3m), bcc V (space group Im-3m) and orthorhombic S₈ (space group Fddd).", "Magnetism: no moments survive from a start with parallel spins.", "Band gap (r²SCAN): 1.58 eV, indirect, from a point near k = (0.5, 0, 0) to Γ. The least direct gap is 1.70 eV, at a point near k = (0.48, 0, 0). Here k is in the reciprocal axes of the conventional cell."]}, "run_times": {"this_calculation": ["VASP, r²SCAN single point, 2 runs (16 atoms): 6.5 min (15 k-points, spin-polarised, light settings) and 8.2 min (48 k-points) on 4 vCPUs (AMD EPYC).", "The learned potential PET-OMat, finite-difference Hessian to precondition DFT's relaxation (16 atoms): 10 s on 4 vCPUs (AMD EPYC).", "VASP, r²SCAN relaxation (16 atoms, 15 k-points, 3 steps): 4.1 min on 16 vCPUs (AMD EPYC).", "VASP, r²SCAN single point with band energies (16 atoms, 20 k-points, bands at 78 k-points): 14 min on 16 vCPUs (AMD EPYC).", "Together these used 5.8 vCPU-hours."]}}